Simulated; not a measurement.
{"formula": "BaYCuSe3", "space_group": "Cmcm", "property": "large polarons", "method": {"name": "r²SCAN+rVV10, by Fröhlich's model and Feynman's solution of it, from the band masses, the Born charges and the vibrations at Γ, with the response to a field in r²SCAN", "program": "dft", "known_error": "In our tests on six simple semiconductors and halides, the electrons' coupling lay within 20% of the value that follows from measurements in five (listed by Devreese, arXiv:cond-mat/0004497) and was half of it in CuCl (whose measured phonon we took from memory), and holes, edges of d or f bands and compounds of Pb, Bi or Po weren't tested."}, "notes": ["Spin–orbit coupling is left out. Where the edge is made of the p, d or f levels of Se, it can change a mass severalfold, and the other values change with the mass.", "Masses are in electron masses, at the polar phonons' energy from each band edge, and α is the Fröhlich coupling. The model leaves out short-range forces, which can trap a carrier whatever its α.", "Here k is in the reciprocal vectors of the cell that is given.", "The remaining notes are on the crystal's structure and ground state.", "r²SCAN+rVV10 puts Cu's and Ag's filled d levels too high, so such a compound's gap is typically 0.6 to 1.1 eV too narrow, and can close."], "caution": "Some of these results are doubtful; see the notes after them.", "structure": {"cell": {"a": 4.148, "b": 13.908, "c": 10.591}, "sites": [["Ba", "4c", 0, 0.2538, 0.25], ["Y", "4a", 0, 0, 0], ["Cu", "4c", 0, 0.533, 0.25], ["Se", "4c", 0, 0.9321, 0.25], ["Se", "8f", 0, 0.3648, 0.5616]], "relaxed_in": "r²SCAN+rVV10", "starting_structure": "a calculated one from the Materials Project"}, "values": {"electron_frohlich_coupling": 1.49, "electron_polaron_binding_meV": 35, "electron_polaron_mass_m_e": 0.77, "hole_frohlich_coupling": 1.54, "hole_polaron_binding_meV": 36, "hole_polaron_mass_m_e": 0.78, "mean_longitudinal_polar_phonon_meV": 23}, "ground_state": {"method": "r²SCAN+rVV10", "program": "dft", "energy_above_hull_meV_per_atom": 0, "magnetic_order": "none"}, "notes_on_the_results": {"notes": ["ε∞ is 6.76 and ε₀ is 14.2, and 1/ε∞ − 1/ε₀, as a mean over directions, is 0.0774. The longitudinal polar modes that screen most lie between 14 and 30 meV.", "Electrons, at the zone-boundary point k = (0, 1, 0): the conductivity mass is 0.57, and α uses ⟨√m⟩² = 0.61. Summed over the polar modes, α is 1.49, and with a mean phonon of 23 meV the length √(ħ/2mω) is 16.4 Å. The polaron is bound by 35.2 meV, and its mass is 0.77.", "Holes, at Γ: the conductivity mass is 0.55, and α uses ⟨√m⟩² = 0.64. Summed over the polar modes, α is 1.54, and with a mean phonon of 23 meV the length √(ħ/2mω) is 16.0 Å. The polaron is bound by 36.3 meV, and its mass is 0.78. With the band's anisotropy, the coupling is taken to add to the polaron's mass as α = 1.87 would in a round band. By direction and band, the masses run from about 0.25 to 1.2 or more, so one mass stands for them only roughly.", "With so narrow a calculated gap, ε∞ and a light band's mass can be far off, and the polarons' values with them."]}, "run_times": {"this_property": ["r²SCAN+rVV10 finite-difference Γ-point phonons with their ground state (12 atoms, 96 k-points): 1.7 min on 16 vCPUs (AMD EPYC).", "r²SCAN DFPT permittivity and Born charges with their ground state (12 atoms, 96 k-points, 96-point k-mesh for the density and further k-points of its own for the field's response): 43 s on 16 vCPUs (AMD EPYC).", "r²SCAN+rVV10 single point with band energies, 2 runs (12 atoms, 48 k-points, bands at 56 k-points): 9 to 10 s each on 16 vCPUs (AMD EPYC).", "Together these used 44 vCPU-minutes."]}}